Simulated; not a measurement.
{"material": "amorphous SiO₂/largely crystalline HfO₂ with an oxide layer of 75% Zr and 25% Dy", "family": "dipole layers between amorphous silica and largely crystalline hafnia", "design": {"dopant": "Dy", "codopant": "Zr", "share": 75}, "added_cations_1e14_per_cm2": {"Dy": 1.81, "Zr": 5.44}, "method": "Learned potentials made this structure. NEP89 quenched the two films, and PET-MAD relaxed them, and then, with every mass set to 25 u, melted the middle of the stack at 5000 K, held it at 3200 K for 4.5 ps, cooled it to 1400 K in 9 ps and then to 100 K, and relaxed it. r²SCAN in our DFT code at 500 eV (PAW, Γ point, dipole correction) then relaxed it for up to 12 steps, towards 0.12 eV/Å. Atoms tagged 0 stayed where the potentials put them, and those tagged 2 moved as one body. The undoped stacks' and crystalline oxides' values were calculated beforehand in our DFT code, with the same PAW files. A threshold shift is the vacuum step of a blank, which is the same stack with a layer of HfO₂, less this stack's. The learned potential is poor for open 4f shells, so it melted Y in place of Dy, and only the DFT relaxation tells the two apart. There Dy is trivalent, with its 4f electrons held in the core, so their levels are left out of the gap.", "check_against_measurements": "This method missed its check: for six elements, differences between mean shifts were 0.32 V off, where 0.25 was allowed and predicting no change gives 0.44. That supports a large change's direction, and not its size. The other quantities are unchecked. Measured with Dy alone, in other stacks: about −0.25 V from a 1 nm cap, of which an unknown share reached the interface (Van Elshocht et al., Journal of Vacuum Science and Technology B 27, 209, 2009). No measured shift was compared for Zr.", "limits": "There is no silicon channel, gate metal or fixed charge, and the layer was put at the interface by hand. The potentials have no explicit long-range electrostatics. PET-MAD's energies favour large dipoles more than r²SCAN's do, so it probably exaggerates differences between layers. The slab's free faces can set its gap. The melt's height is fixed by an assumed volume for each oxide, which the added thickness mostly repeats.", "note": "This is one small glass. Its step scatters from glass to glass by 0.6 to 1.2 V, depending on the layer, so only the mean of many is a prediction. A state's shares are as our DFT code divides it among the atoms, and another division would give other shares.", "caution": "Some of these results are doubtful; see the notes after them.", "zero_of_the_shifts": "The blank only adds HfO₂ to HfO₂, which should shift nothing, yet its vacuum step lies 0.26 ± 0.05 V from that of the stack with no layer, for an unknown cause. So the zero of these shifts is unsure by about that much, and those from the blank were mostly more negative than the measured ones. This layer's mean shift is negative from the blank and positive from the stack with no layer, so the calculation doesn't show which way it moves a threshold.", "threshold_shift_of_all_cells_V": {"mean": -0.199, "standard_error": 0.063, "cells": 128, "mean_from_the_stack_with_no_layer": 0.065}, "r2SCAN": {"vacuum_step_hafnia_less_silica_eV": -1.021, "slab_gap_eV": 4.594, "highest_filled_state_shares": {"O": 0.95, "Si": 0.0, "Hf": 0.04, "Zr": 0.0, "Dy": 0.0}, "lowest_empty_state_shares": {"O": 0.4, "Si": 0.0, "Hf": 0.57, "Zr": 0.02, "Dy": 0.0}, "threshold_shift_V": -0.529, "largest_force_left_eV_per_angstrom": 0.108, "dopants": {"Dy": {"effective_coordination_number": 5.83, "oxygen_bond_angstrom": 2.34, "share_of_its_oxygens_on_Si": 0.31, "share_of_its_oxygens_on_Hf": 0.62}, "Zr": {"effective_coordination_number": 5.32, "oxygen_bond_angstrom": 2.072, "share_of_its_oxygens_on_Si": 0.43, "share_of_its_oxygens_on_Hf": 0.57}}, "Si_O_Si_bridges": 42, "oxygens_on_one_Si": 12, "O_O_bonds": 0}, "structure_from_the_learned_potentials": {"cell_angstrom": [10.5, 10.5, 29.0], "elements": "O O Si O O O O O O O Si O O O Si Si O O Si Si O O Si Si O O Si O Si Si O Si Si Si Si Si O Si Si O Si O Si O O O O O Si O O O O O O Si O O O O O O O Si O O Si O O O O O Hf O O Hf O O O O O Hf Hf Hf O Hf O O O O Hf O O O Hf O O Hf Hf O O O O O O O Hf O O O Hf Hf Hf O O O O O O O O Hf O O O Hf Hf Hf O Hf O Hf O O Hf O O O O Hf Hf Hf O O O O O O Zr O Zr Zr O Dy Zr O O O Zr Dy O O O O Zr O O", "tags": "01011101001011010000100101111100011100000000010100001111011111011111100021121221221111222221221111221121121221112112212122112112122221121122122111111111111111111111111", "positions_angstrom": [[8.918, 8.432, 8.313], [1.201, 1.883, 12.427], [9.775, 1.052, 7.08], [8.038, 10.197, 10.039], [0.807, 8.42, 15.441], [5.726, 0.226, 10.937], [4.837, 8.443, 7.911], [9.048, 7.292, 11.627], [6.283, 1.078, 8.527], [0.777, 1.049, 6.492], [5.102, 8.98, 13.834], [5.702, 6.305, 5.483], [9.937, 2.749, 10.767], [4.995, 6.518, 9.864], [7.134, 6.383, 6.355], [2.493, 1.25, 13.157], [3.78, 4.45, 5.228], [2.109, 9.531, 5.367], [1.842, 8.138, 6.209], [5.511, 2.351, 7.881], [6.317, 8.01, 14.352], [2.535, 3.349, 7.182], [4.111, 5.93, 5.879], [8.538, 3.408, 10.372], [6.579, 3.515, 7.659], [10.261, 4.897, 18.104], [0.994, 2.79, 11.101], [5.458, 4.487, 11.812], [10.384, 7.968, 14.195], [9.4, 9.794, 9.292], [4.159, 5.885, 7.502], [8.142, 3.76, 7.381], [2.794, 3.078, 8.751], [2.122, 5.456, 10.762], [4.988, 6.004, 11.388], [0.053, 7.81, 11.299], [8.94, 2.442, 6.78], [2.239, 0.499, 6.065], [9.228, 8.556, 6.723], [8.087, 7.658, 5.953], [5.133, 6.892, 8.346], [8.111, 5.044, 6.356], [3.501, 2.99, 5.917], [4.367, 2.756, 8.95], [4.866, 2.257, 6.407], [7.144, 5.157, 13.89], [2.849, 6.98, 5.56], [8.066, 4.377, 11.602], [3.508, 9.333, 8.241], [3.264, 0.193, 7.347], [6.653, 6.576, 7.897], [2.259, 8.384, 7.778], [10.478, 9.146, 10.314], [0.624, 8.275, 12.766], [3.378, 6.001, 11.667], [4.274, 10.109, 11.231], [0.204, 7.961, 6.265], [2.569, 4.65, 9.405], [7.413, 2.249, 10.454], [6.141, 6.907, 12.06], [3.471, 0.805, 11.947], [1.383, 4.276, 11.6], [8.663, 4.085, 8.892], [6.877, 0.806, 10.003], [3.553, 9.655, 9.838], [1.059, 6.703, 10.614], [6.816, 4.101, 12.633], [1.834, 2.247, 9.772], [8.871, 3.608, 15.78], [9.102, 10.183, 6.47], [2.8, 1.732, 5.135], [9.939, 0.973, 8.699], [10.308, 7.894, 23.439], [5.017, 2.457, 19.905], [10.245, 2.231, 17.995], [6.807, 2.646, 23.441], [1.506, 5.028, 20.157], [1.56, 3.939, 23.813], [3.307, 1.17, 22.052], [6.865, 4.779, 18.17], [10.306, 9.145, 21.855], [3.307, 2.644, 23.439], [5.057, 1.024, 18.279], [10.324, 8.811, 19.785], [8.541, 7.769, 20.009], [10.272, 5.181, 15.893], [8.558, 1.5, 23.865], [3.307, 6.421, 22.053], [6.808, 6.42, 22.053], [8.556, 9.189, 23.813], [8.558, 5.308, 22.34], [5.942, 10.399, 13.94], [10.308, 6.423, 22.049], [1.556, 1.498, 23.863], [1.543, 0.96, 18.485], [8.423, 6.113, 16.433], [3.103, 10.068, 17.962], [10.283, 3.644, 19.717], [3.308, 7.894, 23.44], [5.057, 1.498, 23.865], [6.814, 2.067, 18.254], [3.31, 7.399, 18.189], [10.307, 1.172, 22.053], [3.31, 4.84, 18.256], [8.458, 10.277, 20.217], [5.058, 6.748, 23.865], [5.02, 6.266, 18.483], [6.806, 9.144, 21.857], [10.306, 3.895, 21.859], [10.315, 10.232, 18.406], [6.772, 8.823, 19.748], [8.525, 0.911, 18.516], [6.809, 7.893, 23.44], [6.758, 7.376, 18.233], [2.015, 0.032, 14.056], [5.053, 3.939, 23.814], [8.554, 3.94, 23.815], [5.023, 7.743, 20.011], [6.808, 1.171, 22.053], [5.029, 10.281, 19.981], [8.56, 6.748, 23.865], [5.057, 0.058, 22.34], [8.577, 5.004, 20.178], [1.517, 2.496, 19.867], [3.307, 3.894, 21.855], [3.318, 3.539, 19.772], [6.803, 3.516, 19.757], [1.556, 0.059, 22.338], [5.086, 4.999, 20.158], [5.057, 5.309, 22.341], [5.057, 9.188, 23.813], [8.556, 0.06, 22.34], [6.807, 3.893, 21.857], [5.133, 5.829, 16.449], [3.307, 8.859, 19.698], [1.555, 9.189, 23.811], [1.0, 3.52, 15.506], [6.961, 9.997, 18.084], [3.308, 9.143, 21.856], [10.308, 2.644, 23.441], [1.572, 6.284, 18.484], [1.556, 5.309, 22.341], [1.556, 6.748, 23.865], [10.036, 6.352, 14.242], [1.672, 10.293, 20.196], [10.325, 7.4, 18.244], [3.98, 8.891, 14.99], [1.329, 0.833, 16.427], [7.784, 7.041, 13.172], [8.649, 0.692, 16.308], [5.323, 1.783, 14.547], [2.313, 9.625, 15.79], [1.643, 5.802, 16.469], [7.191, 9.642, 15.822], [8.547, 6.311, 18.526], [8.857, 8.594, 14.28], [4.434, 8.921, 12.34], [6.66, 2.666, 13.327], [6.786, 4.818, 16.047], [3.132, 4.074, 16.206], [1.586, 7.765, 19.995], [3.396, 2.254, 14.119], [3.312, 2.221, 17.994], [5.344, 3.357, 15.787], [10.154, 2.04, 15.977], [8.616, 2.465, 19.941], [5.394, 0.67, 16.294]]}, "structure_after_r2SCAN": {"cell_angstrom": [10.5, 10.5, 29.0], "elements": "O O Si O O O O O O O Si O O O Si Si O O Si Si O O Si Si O O Si O Si Si O Si Si Si Si Si O Si Si O Si O Si O O O O O Si O O O O O O Si O O O O O O O Si O O Si O O O O O Hf O O Hf O O O O O Hf Hf Hf O Hf O O O O Hf O O O Hf O O Hf Hf O O O O O O O Hf O O O Hf Hf Hf O O O O O O O O Hf O O O Hf Hf Hf O Hf O Hf O O Hf O O O O Hf Hf Hf O O O O O O Zr O Zr Zr O Dy Zr O O O Zr Dy O O O O Zr O O", "tags": "01011101001011010000100101111100011100000000010100001111011111011111100021121221221111222221221111221121121221112112212122112112122221121122122111111111111111111111111", "positions_angstrom": [[8.918, 8.432, 8.313], [1.173, 1.763, 12.333], [9.775, 1.052, 7.08], [8.077, 10.2, 10.035], [0.771, 8.42, 15.314], [5.764, 0.118, 10.893], [4.837, 8.443, 7.911], [9.034, 7.324, 11.505], [6.283, 1.078, 8.527], [0.777, 1.049, 6.492], [5.034, 8.882, 13.73], [5.702, 6.305, 5.483], [9.92, 2.715, 10.749], [4.883, 6.541, 9.845], [7.134, 6.383, 6.355], [2.513, 1.257, 13.062], [3.78, 4.45, 5.228], [2.109, 9.531, 5.367], [1.842, 8.138, 6.209], [5.511, 2.351, 7.881], [6.299, 7.957, 14.207], [2.535, 3.349, 7.182], [4.111, 5.93, 5.879], [8.531, 3.379, 10.348], [6.579, 3.515, 7.659], [10.115, 4.899, 17.825], [0.977, 2.743, 11.058], [5.43, 4.443, 11.67], [10.337, 7.996, 14.077], [9.425, 9.8, 9.272], [4.159, 5.885, 7.502], [8.142, 3.76, 7.381], [2.794, 3.078, 8.751], [2.106, 5.417, 10.77], [4.953, 5.98, 11.345], [0.054, 7.809, 11.218], [8.94, 2.442, 6.78], [2.239, 0.499, 6.065], [9.228, 8.556, 6.723], [8.087, 7.658, 5.953], [5.133, 6.892, 8.346], [8.111, 5.044, 6.356], [3.501, 2.99, 5.917], [4.367, 2.756, 8.95], [4.866, 2.257, 6.407], [7.069, 5.128, 13.75], [2.849, 6.98, 5.56], [8.059, 4.374, 11.545], [3.508, 9.333, 8.241], [3.264, 0.193, 7.347], [6.653, 6.576, 7.897], [2.259, 8.384, 7.778], [10.543, 9.146, 10.234], [0.614, 8.305, 12.673], [3.353, 5.95, 11.696], [4.277, 10.111, 11.192], [0.204, 7.961, 6.265], [2.567, 4.632, 9.411], [7.402, 2.228, 10.445], [6.131, 6.872, 11.963], [3.606, 0.904, 11.904], [1.376, 4.216, 11.597], [8.663, 4.085, 8.892], [6.89, 0.776, 9.989], [3.511, 9.695, 9.82], [1.05, 6.659, 10.592], [6.774, 4.063, 12.517], [1.819, 2.226, 9.731], [8.737, 3.567, 15.562], [9.102, 10.183, 6.47], [2.8, 1.732, 5.135], [9.939, 0.973, 8.699], [10.155, 7.883, 23.156], [4.864, 2.469, 19.648], [10.116, 2.231, 17.73], [6.654, 2.635, 23.158], [1.357, 5.029, 19.872], [1.408, 3.928, 23.53], [3.155, 1.16, 21.769], [6.724, 4.81, 17.93], [10.153, 9.134, 21.572], [3.155, 2.634, 23.156], [4.91, 1.04, 18.057], [10.167, 8.806, 19.504], [8.38, 7.762, 19.73], [10.142, 5.128, 15.66], [8.405, 1.489, 23.583], [3.155, 6.411, 21.771], [6.656, 6.41, 21.77], [8.403, 9.178, 23.53], [8.405, 5.298, 22.058], [5.836, 10.326, 13.814], [10.156, 6.412, 21.767], [1.404, 1.487, 23.581], [1.389, 0.972, 18.22], [8.289, 6.095, 16.171], [2.988, 10.089, 17.728], [10.137, 3.644, 19.444], [3.155, 7.884, 23.158], [4.904, 1.488, 23.582], [6.664, 2.09, 17.994], [3.15, 7.43, 17.874], [10.154, 1.161, 21.77], [3.157, 4.857, 17.971], [8.313, 10.271, 19.945], [4.905, 6.738, 23.582], [4.861, 6.274, 18.178], [6.654, 9.133, 21.574], [10.154, 3.885, 21.576], [10.163, 10.238, 18.146], [6.621, 8.818, 19.474], [8.38, 0.93, 18.259], [6.656, 7.883, 23.157], [6.607, 7.404, 17.92], [2.243, -0.041, 13.915], [4.9, 3.928, 23.531], [8.401, 3.93, 23.532], [4.869, 7.735, 19.715], [6.655, 1.161, 21.77], [4.88, 10.281, 19.739], [8.407, 6.737, 23.583], [4.905, 0.047, 22.057], [8.436, 5.006, 19.902], [1.364, 2.5, 19.602], [3.154, 3.884, 21.572], [3.163, 3.551, 19.485], [6.654, 3.522, 19.492], [1.403, 0.048, 22.055], [4.927, 5.006, 19.869], [4.904, 5.298, 22.058], [4.904, 9.178, 23.531], [8.403, 0.049, 22.057], [6.654, 3.883, 21.574], [4.979, 5.768, 16.169], [3.156, 8.849, 19.437], [1.403, 9.178, 23.528], [0.868, 3.488, 15.252], [6.811, 10.031, 17.851], [3.155, 9.132, 21.573], [10.155, 2.634, 23.158], [1.428, 6.285, 18.197], [1.404, 5.298, 22.058], [1.403, 6.738, 23.582], [9.931, 6.385, 14.046], [1.523, 10.288, 19.916], [10.17, 7.401, 17.97], [3.969, 8.692, 14.922], [1.194, 0.782, 16.161], [7.793, 7.019, 13.068], [8.5, 0.694, 16.072], [5.207, 1.742, 14.352], [2.33, 9.563, 15.671], [1.5, 5.786, 16.19], [7.081, 9.611, 15.655], [8.393, 6.315, 18.253], [8.815, 8.624, 14.148], [4.331, 8.879, 12.251], [6.606, 2.618, 13.186], [6.668, 4.768, 15.831], [3.025, 4.086, 15.888], [1.44, 7.757, 19.71], [3.282, 2.366, 14.005], [3.16, 2.23, 17.739], [5.264, 3.29, 15.597], [10.037, 1.995, 15.71], [8.474, 2.471, 19.674], [5.211, 0.638, 16.083]]}, "notes_on_the_results": {"known_limit": "Where our DFT code holds a lanthanide's 4f shell in the core, it uses pslibrary's PAW files with an added f projector. That projector was set by agreement with VASP, so a repeat in VASP isn't wholly independent. "}, "run_times": ["melt and quench of 2 cells with the learned potential PET-MAD, 64 runs (167 atoms): 2,020 to 5,222 s each on 4 vCPUs (AMD EPYC, Intel Xeon).", "r²SCAN relaxation in our DFT code, 128 runs (167 atoms): 122 to 805 s each on 16 vCPUs (AMD EPYC, Intel Xeon).", "HSE06 single point in our DFT code, 4 runs (167 atoms): 458 to 646 s each on 16 vCPUs (AMD EPYC)."]}